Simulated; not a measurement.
{"formula": "Mg14CoVO16", "space_group": "Pmmm", "property": "altermagnetism and spin splitting", "method": {"name": "r²SCAN+U (U = 2.3 eV on Co and 1 eV on V)", "program": "dft", "known_error": "Its classing of a given order agreed with a second analysis for all 137 antiferromagnets in our tests, so it is as sure as the calculated order and structure."}, "notes": ["In the calculated order, spins are opposed in all of the Co–V pairs at 4.22 Å and in all of the Co–Co pairs at 4.22 Å. The real crystal's pattern can be another.", "The remaining notes are on the crystal's structure and ground state.", "In our tests on oxides, the gap in r²SCAN with a U missed measured ones by 0.5 eV on average, and was about as often too wide as too narrow.", "r²SCAN+U can choose the wrong magnetic order, or give one to a crystal that really has none."], "caution": "The crystal's structure or ground state is in some doubt; see the notes after the results.", "values": {"is_altermagnet": false, "largest_spin_moment_within_a_sphere_μB": 2.57}, "structure": {"cell": {"a": 4.22, "b": 8.439, "c": 8.43}, "sites": [["Mg", "1a", 0, 0, 0], ["Mg", "1c", 0, 0, 0.5], ["Mg", "2o", 0.5, 0.2503, 0], ["Mg", "2p", 0.5, 0.2492, 0.5], ["Mg", "2s", 0.5, 0, 0.2498], ["Mg", "2t", 0.5, 0.5, 0.2487], ["Mg", "4u", 0, 0.2495, 0.2491], ["Co", "1e", 0, 0.5, 0], ["V", "1g", 0, 0.5, 0.5], ["O", "1b", 0.5, 0, 0], ["O", "1d", 0.5, 0, 0.5], ["O", "1f", 0.5, 0.5, 0], ["O", "1h", 0.5, 0.5, 0.5], ["O", "2m", 0, 0.2456, 0], ["O", "2n", 0, 0.2454, 0.5], ["O", "2q", 0, 0, 0.2499], ["O", "2r", 0, 0.5, 0.2478], ["O", "4v", 0.5, 0.2508, 0.25]], "relaxed_in": "r²SCAN+U (U = 2.3 eV on Co and 1 eV on V)", "starting_structure": "a calculated one from the Materials Project"}, "ground_state": {"method": "r²SCAN+U", "program": "dft", "energy_above_hull_meV_per_atom": 36, "magnetic_order": "antiferromagnetic"}, "notes_on_the_results": {"notes": ["It isn't an altermagnet, since a translation takes one spin's atoms to the other's, which makes the two spins' bands the same at every k-point. None of the orders that were searched is one.", "The remaining notes are on the crystal's structure and ground state.", "The lowest calculated mixture of competing phases rests on the fitted energy of Co, with which that metal's compounds are usually off by 0.1 eV for each of its atoms, and seldom by over 0.3. Alloys and other metal-rich compounds of Co are left out in r²SCAN+U, and one of them might lower the mixture."]}}